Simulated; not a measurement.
{"formula": "HfCrC", "space_group": "P-62m", "property": "magnetic moments under pressure", "method": {"name": "r²SCAN, from cells of slightly less and more volume with the shape and atoms relaxed, at 0 K", "program": "dft", "known_error": "In our tests of r²SCAN on three strongly magnetic metals, the net moment's fall with pressure was within 12% of the measured one in two of them, but three times too small in YFe₂, and in 29 crystals whose d ln m/d ln V was 1 or more, another meta-GGA found no magnetic order in half, and typically differed by a factor of two in the rest."}, "notes": ["r²SCAN can give V, Cr or Mn moments that are too large, or that the real metal lacks, and may then make it far too soft. In one test, on ten metals in which a third or more of the atoms were of those elements and had at least 1 μB, three bulk moduli were 24 to 43% below the measured ones, and the rest within 18%.", "The values leave out spin–orbit coupling.", "The remaining notes are on the crystal's structure and ground state.", "r²SCAN can give a metal moments that are too large, or that the real one lacks, and can choose the wrong order."], "values": {"log_moment_slope_with_log_volume": 2.03, "hydrostatic_bulk_modulus_GPa": 226}, "structure": {"cell": {"a": 6.16, "c": 3.207}, "sites": [["Hf", "3f", 0.409, 0, 0], ["Cr", "3g", 0.7619, 0, 0.5], ["C", "1a", 0, 0, 0], ["C", "2d", "1/3", "2/3", 0.5]], "relaxed_in": "r²SCAN", "starting_structure": "a guess, made by putting other elements into a known structure and scaling its cell"}, "ground_state": {"method": "r²SCAN", "program": "dft", "energy_above_hull_meV_per_atom": 506, "magnetic_order": "ferromagnetic"}, "notes_on_the_results": {"notes": ["With 2% less and more volume (steps of 0.02 in ln V), and the shape and atoms relaxed, in the same magnetic order, the pressure changes by +4.66 and −4.38 GPa, which is a bulk modulus of 226 GPa. Each 1% of volume changes a by 0.30% and c by 0.40%.", "The integral of the spin density's size, which is 0.69 μB per atom, changes by −4.43% when squeezed and by +3.69% when stretched, so d ln m/d ln V is 2.03. The net moment changes by −0.051 and +0.036 μB per formula unit."]}, "run_times": {"this_property": ["r²SCAN relaxation in a fixed cell, 7 runs (9 atoms, 960 k-points, spin-polarised): from 20 s to 45 s (both of those: 3 steps) on 16 vCPUs (AMD EPYC), summing to 3.7 min."]}}